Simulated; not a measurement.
{"material": "Cr(110) on NbC(110) (rock salt structure)", "family": "metal films on conducting carbides and nitrides", "design": {"metal": "Cr(110)", "substrate": "NbC(110)"}, "interface": "Cr(110) on NbC(110) (rock salt structure)", "metal_structure": "bcc", "model": "A clean film on a clean face, at 0 K. It is strained to a common cell with at least six of its atoms to a layer, and never to a smaller one or a multiple of that, even where the two lattices match, so it usually meets the face at many different sites. The work of adhesion is the work to part them, or twice the metal's surface energy if that is less. The contact angle follows from it by the Young–Dupré equation.", "method": "r²SCAN+rVV10 with PAW at 450 eV, in our DFT code. The learned potential PET-MAD searched for the face's reconstruction and the film's placing, and DFT relaxed the lowest that it found, with the ceramic's lower half held and the film's outer layers rigid. There is no dipole correction. Each material's crystal and surface energy, and an insulator's band edges, were calculated once beforehand, and aren't among this design's timed runs.", "check_against_measurements": {"summary": "The work of adhesion was compared with published wetting, mostly read at second hand (Samsonov 1980, Xiao 1996, Nicholas 1998, Frage 2002, and others). Nearly all is of liquid drops, whose works were divided by 0.78, the median ratio of the liquids' measured tensions to the calculated surface energies. Only six pairs on these crystals were scored, too few for a verdict. Changes between Ag, Cu, Co and Ni on TiN were 0.89 J/m² off, against 1.68 for predicting none. The one change of substrate was 2.7 J/m² off, against a single doubtful angle for Co on ZrN, so the least change is supported only for a change of metal. On TiN and TiC, Ag, Cu, Co and Sn came out 0.5 to 1.2 J/m² too high. Pairs that reacted in the laboratory or were disputed were left out, though some are allowed here, such as Co on TiC. The angle was not scored, and the height is unchecked. Those six are all on the rock salt structure. Two that were found later, Cu on Mo₂C and Ag on Ti₂SnC, were missed by 0.1 and 0.2 J/m². The second was calculated to wet fully, so its value is just twice silver's surface energy. The other structures are unchecked, as are films of Sb, Bi and compounds.", "properties": {"work of adhesion": {"bar": "missed, with an error in a change of 1.30 J/m² where at most 0.45 was allowed, on 4 independent changes where 8 were needed", "least_change_taken_as_resolved": "1.5 J/m²"}}}, "warnings": ["This method makes chromium far too magnetic, with 2.4 to 2.8 μB inside test films and a lattice constant of 2.945 Å in our DFT code, and 2.7 μB and 2.950 Å for the crystal in VASP, against a measured 0.62 μB and 2.884 Å (as quoted by Harris-Lee et al. 2021, arXiv:2103.02532). Held nonmagnetic, in cells of other strains, its surface energy was a quarter higher, and its work to part about 0.1 J/m² higher on three oxides and 1.0 higher on one nitride. So its values needn't be real chromium's.", "The pair was screened for reactions by a potential with no spin, which can miss this metal's."], "work_of_adhesion_J_per_m2": 4.41, "work_to_part_J_per_m2": 4.41, "work_to_part_before_sides_relax_J_per_m2": 5.09, "work_to_part_by_PET_MAD_J_per_m2": 5.04, "given_back_as_sides_relax_J_per_m2": {"film": 0.29, "ceramic": 0.39}, "contact_angle_degrees": 66, "metal_surface_energy_J_per_m2": 3.13, "ceramic_surface_energy_mean_of_both_faces_J_per_m2": 3.48, "first_layer_above_highest_ceramic_atom_angstrom": 1.74, "first_layer_to_nearest_ceramic_atom": {"Cr–Nb": {"least_angstrom": 2.56, "mean_angstrom": 2.75, "film_atoms": 14, "film_atoms_near_the_least": 10, "near_means_within_angstrom": 0.35}, "Cr–C": {"least_angstrom": 2.02, "mean_angstrom": 2.36, "film_atoms": 14, "film_atoms_near_the_least": 10, "near_means_within_angstrom": 0.35}}, "in_the_top_angstrom_of_a_cell_of_the_bare_face": "1 C and 1 Nb", "area_angstrom2": 85.0, "film_principal_strains": [0.0505, -0.058], "angle_as_laid_between_film_shortest_in_plane_bond_and_face_shortest_repeat_degrees": 32.1, "k_mesh": [3, 3, 1], "structure_relaxed_by_PET_MAD": {"cell_angstrom": [[0.0, 8.951, 0.0], [-9.494, 0.0, 0.0], [0.0, 0.0, 26.869]], "elements": ["Nb", "Nb", "Nb", "Nb", "Nb", "Nb", "C", "C", "C", "C", "C", "C", "Nb", "Nb", "Nb", "Nb", "Nb", "Nb", "C", "C", "C", "C", "C", "C", "Nb", "Nb", "Nb", "Nb", "Nb", "Nb", "C", "C", "C", "C", "C", "C", "Nb", "Nb", "Nb", "Nb", "Nb", "Nb", "C", "C", "C", "C", "C", "C", "Nb", "Nb", "Nb", "Nb", "Nb", "Nb", "C", "C", "C", "C", "C", "C", "Nb", "Nb", "Nb", "Nb", "Nb", "Nb", "C", "C", "C", "C", "C", "C", "Cr", "Cr", "Cr", "Cr", "Cr", "Cr", "Cr", "Cr", "Cr", "Cr", "Cr", "Cr", "Cr", "Cr", "Cr", "Cr", "Cr", "Cr", "Cr", "Cr", "Cr", "Cr", "Cr", "Cr", "Cr", "Cr", "Cr", "Cr", "Cr", "Cr", "Cr", "Cr", "Cr", "Cr", "Cr", "Cr", "Cr", "Cr", "Cr", "Cr", "Cr", "Cr", "Cr", "Cr", "Cr", "Cr", "Cr", "Cr", "Cr", "Cr", "Cr", "Cr", "Cr", "Cr", "Cr", "Cr"], "positions_angstrom": [[-4.747, 2.238, 5.678], [-4.747, 6.713, 5.678], [-1.582, 2.238, 5.678], [-1.582, 6.713, 5.678], [-7.911, 2.238, 5.678], [-7.911, 6.713, 5.678], [-4.747, 0.0, 5.5], [-4.747, 4.476, 5.5], [-1.582, 0.0, 5.5], [-1.582, 4.476, 5.5], [-7.911, 0.0, 5.5], [-7.911, 4.476, 5.5], [-6.329, 0.0, 6.98], [-6.329, 4.476, 6.98], [-3.165, 0.0, 6.98], [-3.165, 4.476, 6.98], [-0.0, 0.0, 6.98], [-0.0, 4.476, 6.98], [-6.329, 2.238, 7.043], [-6.329, 6.713, 7.043], [-3.164, 2.238, 7.043], [-3.164, 6.713, 7.043], [-9.493, 2.238, 7.043], [-9.493, 6.713, 7.043], [-4.747, 2.238, 8.652], [-4.747, 6.713, 8.652], [-1.582, 2.238, 8.652], [-1.582, 6.713, 8.652], [-7.911, 2.238, 8.652], [-7.911, 6.713, 8.652], [-4.747, 0.0, 8.652], [-4.747, 4.475, 8.652], [-1.582, 0.0, 8.652], [-1.582, 4.475, 8.652], [-7.911, 0.0, 8.652], [-7.911, 4.475, 8.652], [-6.348, -0.004, 10.217], [-6.323, 4.487, 10.202], [-3.149, 0.015, 10.215], [-3.173, 4.468, 10.199], [-0.001, 0.005, 10.24], [-0.0, 4.479, 10.185], [-6.319, 2.235, 10.266], [-6.365, 6.713, 10.266], [-3.13, 2.239, 10.266], [-3.18, 6.717, 10.263], [-0.035, 2.237, 10.272], [0.036, 6.716, 10.269], [-4.691, 2.24, 11.87], [-4.821, 6.714, 11.87], [-1.602, 2.245, 11.952], [-1.572, 6.737, 11.798], [-7.938, 2.219, 11.809], [-7.905, 6.71, 11.95], [-4.752, -0.002, 11.814], [-4.75, 4.476, 11.808], [-1.585, 0.007, 11.839], [-1.584, 4.484, 11.753], [-7.914, -0.006, 11.84], [-7.914, 4.466, 11.757], [-6.314, 0.087, 13.283], [-6.372, 4.381, 13.227], [-3.189, -0.093, 13.277], [-3.126, 4.575, 13.222], [-9.497, 0.002, 13.315], [-9.498, 4.479, 13.176], [-6.256, 2.238, 13.412], [-6.251, 6.61, 13.78], [-3.246, 2.345, 13.786], [-3.214, 6.711, 13.393], [0.001, 2.303, 13.78], [-0.017, 6.654, 13.784], [-6.497, 11.388, 15.294], [-5.16, 7.613, 15.282], [-3.854, 12.712, 15.456], [-9.103, 10.233, 15.522], [-7.848, 6.437, 14.96], [-11.751, 9.012, 15.602], [-10.533, 14.245, 15.381], [-5.665, 14.159, 15.458], [-4.372, 10.302, 15.262], [-3.039, 6.522, 15.287], [-8.484, 12.62, 15.388], [-7.274, 8.904, 15.605], [-11.158, 11.487, 14.971], [-9.92, 7.679, 15.52], [-7.128, 13.456, 17.274], [-5.768, 9.594, 17.341], [-4.413, 14.738, 17.325], [-9.866, 12.18, 17.315], [-8.501, 8.257, 17.381], [-3.073, 10.892, 17.344], [-11.215, 7.024, 17.396], [-5.116, 12.123, 17.32], [-3.76, 8.324, 17.339], [-11.896, 13.407, 17.272], [-7.809, 10.887, 17.402], [-6.457, 7.018, 17.347], [-10.524, 9.653, 17.383], [-9.158, 14.68, 17.314], [-6.462, 11.513, 19.287], [-5.106, 7.677, 19.287], [-3.749, 12.792, 19.287], [-9.174, 10.234, 19.287], [-7.818, 6.398, 19.287], [-11.887, 8.956, 19.287], [-10.53, 14.07, 19.287], [-5.784, 14.07, 19.287], [-4.427, 10.234, 19.287], [-3.071, 6.398, 19.287], [-8.496, 12.792, 19.287], [-7.14, 8.956, 19.287], [-11.208, 11.513, 19.287], [-9.852, 7.677, 19.287], [-7.14, 13.431, 21.369], [-5.784, 9.595, 21.369], [-4.427, 14.71, 21.369], [-9.852, 12.152, 21.369], [-8.496, 8.316, 21.369], [-3.071, 10.874, 21.369], [-11.209, 7.038, 21.369], [-5.106, 12.152, 21.37], [-3.749, 8.316, 21.37], [-11.887, 13.431, 21.37], [-7.818, 10.874, 21.37], [-6.462, 7.038, 21.37], [-10.53, 9.595, 21.37], [-9.174, 14.71, 21.37]]}, "structure_relaxed_by_DFT": {"cell_angstrom": [[0.0, 8.951, 0.0], [-9.494, 0.0, 0.0], [0.0, 0.0, 26.869]], "elements": ["Nb", "Nb", "Nb", "Nb", "Nb", "Nb", "C", "C", "C", "C", "C", "C", "Nb", "Nb", "Nb", "Nb", "Nb", "Nb", "C", "C", "C", "C", "C", "C", "Nb", "Nb", "Nb", "Nb", "Nb", "Nb", "C", "C", "C", "C", "C", "C", "Nb", "Nb", "Nb", "Nb", "Nb", "Nb", "C", "C", "C", "C", "C", "C", "Nb", "Nb", "Nb", "Nb", "Nb", "Nb", "C", "C", "C", "C", "C", "C", "Nb", "Nb", "Nb", "Nb", "Nb", "Nb", "C", "C", "C", "C", "C", "C", "Cr", "Cr", "Cr", "Cr", "Cr", "Cr", "Cr", "Cr", "Cr", "Cr", "Cr", "Cr", "Cr", "Cr", "Cr", "Cr", "Cr", "Cr", "Cr", "Cr", "Cr", "Cr", "Cr", "Cr", "Cr", "Cr", "Cr", "Cr", "Cr", "Cr", "Cr", "Cr", "Cr", "Cr", "Cr", "Cr", "Cr", "Cr", "Cr", "Cr", "Cr", "Cr", "Cr", "Cr", "Cr", "Cr", "Cr", "Cr", "Cr", "Cr", "Cr", "Cr", "Cr", "Cr", "Cr", "Cr"], "positions_angstrom": [[-4.747, 2.238, 5.678], [-4.747, 6.713, 5.678], [-1.582, 2.238, 5.678], [-1.582, 6.713, 5.678], [-7.911, 2.238, 5.678], [-7.911, 6.713, 5.678], [-4.747, 0.0, 5.5], [-4.747, 4.476, 5.5], [-1.582, 0.0, 5.5], [-1.582, 4.476, 5.5], [-7.911, 0.0, 5.5], [-7.911, 4.476, 5.5], [-6.329, 0.0, 6.98], [-6.329, 4.476, 6.98], [-3.165, 0.0, 6.98], [-3.165, 4.476, 6.98], [-0.0, 0.0, 6.98], [-0.0, 4.476, 6.98], [-6.329, 2.238, 7.043], [-6.329, 6.713, 7.043], [-3.164, 2.238, 7.043], [-3.164, 6.713, 7.043], [-9.493, 2.238, 7.043], [-9.493, 6.713, 7.043], [-4.747, 2.238, 8.652], [-4.747, 6.713, 8.652], [-1.582, 2.238, 8.652], [-1.582, 6.713, 8.652], [-7.911, 2.238, 8.652], [-7.911, 6.713, 8.652], [-4.747, 0.0, 8.652], [-4.747, 4.475, 8.652], [-1.582, 0.0, 8.652], [-1.582, 4.475, 8.652], [-7.911, 0.0, 8.652], [-7.911, 4.475, 8.652], [-6.337, -0.011, 10.258], [-6.335, 4.479, 10.247], [-3.157, 0.011, 10.258], [-3.16, 4.472, 10.245], [-0.0, 0.0, 10.28], [-0.0, 4.475, 10.226], [-6.327, 2.232, 10.242], [-6.346, 6.714, 10.246], [-3.148, 2.237, 10.246], [-3.168, 6.719, 10.242], [-0.023, 2.229, 10.236], [0.022, 6.722, 10.236], [-4.682, 2.232, 11.896], [-4.812, 6.72, 11.894], [-1.59, 2.244, 11.918], [-1.56, 6.724, 11.822], [-7.933, 2.229, 11.821], [-7.904, 6.708, 11.918], [-4.748, 0.001, 11.835], [-4.747, 4.476, 11.808], [-1.584, 0.014, 11.838], [-1.575, 4.468, 11.77], [-7.91, -0.013, 11.837], [-7.92, 4.484, 11.771], [-6.318, 0.104, 13.252], [-6.35, 4.364, 13.194], [-3.178, -0.106, 13.252], [-3.144, 4.589, 13.193], [-9.493, 0.001, 13.268], [-9.495, 4.476, 13.161], [-6.331, 2.241, 13.393], [-6.257, 6.617, 13.7], [-3.242, 2.336, 13.698], [-3.163, 6.71, 13.39], [0.006, 2.273, 13.699], [-0.013, 6.68, 13.696], [-6.463, 11.418, 15.4], [-5.192, 7.642, 15.38], [-3.8, 12.702, 15.518], [-9.137, 10.22, 15.593], [-7.83, 6.457, 15.0], [-11.795, 8.968, 15.72], [-10.478, 14.231, 15.459], [-5.716, 14.158, 15.521], [-4.322, 10.266, 15.372], [-3.053, 6.49, 15.398], [-8.528, 12.628, 15.462], [-7.218, 8.94, 15.716], [-11.174, 11.455, 15.005], [-9.874, 7.689, 15.59], [-7.129, 13.438, 17.513], [-5.761, 9.599, 17.587], [-4.408, 14.718, 17.556], [-9.854, 12.166, 17.558], [-8.504, 8.28, 17.624], [-3.061, 10.891, 17.592], [-11.204, 7.02, 17.626], [-5.109, 12.141, 17.555], [-3.756, 8.309, 17.587], [-11.881, 13.422, 17.512], [-7.806, 10.888, 17.627], [-6.456, 7.019, 17.592], [-10.507, 9.629, 17.625], [-9.156, 14.693, 17.558], [-6.454, 11.512, 19.685], [-5.098, 7.676, 19.685], [-3.742, 12.79, 19.685], [-9.167, 10.233, 19.685], [-7.81, 6.397, 19.685], [-11.879, 8.954, 19.685], [-10.523, 14.069, 19.685], [-5.776, 14.069, 19.685], [-4.42, 10.233, 19.685], [-3.064, 6.397, 19.685], [-8.488, 12.79, 19.685], [-7.132, 8.954, 19.685], [-11.201, 11.512, 19.685], [-9.845, 7.676, 19.685], [-7.132, 13.43, 21.767], [-5.776, 9.594, 21.767], [-4.42, 14.708, 21.767], [-9.845, 12.151, 21.767], [-8.488, 8.315, 21.767], [-3.064, 10.872, 21.767], [-11.201, 7.036, 21.767], [-5.098, 12.151, 21.767], [-3.742, 8.315, 21.767], [-11.879, 13.43, 21.767], [-7.81, 10.872, 21.767], [-6.454, 7.036, 21.767], [-10.523, 9.594, 21.767], [-9.167, 14.708, 21.767]]}, "notes_on_the_results": {"warnings": ["The ceramic's top, from which the height is taken, is at its highest C, and 0.30 Å above the bare face's. Of the atoms in its outer 1 Å, 4 of 6 C have risen by 0.30 Å. The rest have kept their heights within 0.1 Å."]}, "run_times": ["search of a film's placings with PET-MAD (128 atoms): 93 s on 16 vCPUs (AMD EPYC).", "r²SCAN+rVV10 relaxation of a slab in our DFT code (128 atoms): 661 s on 60 vCPUs (Intel Xeon).", "r²SCAN+rVV10 relaxation of a slab in our DFT code, 5 runs (56 to 72 atoms): 73 to 378 s each on 16 vCPUs (AMD EPYC, Intel Xeon)."]}